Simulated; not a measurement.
{"formula": "Ca2ScSbO6", "space_group": "P2_1/m", "property": "band gap under pressure", "method": {"name": "r²SCAN, from cells of slightly less and more volume with the shape and atoms relaxed, at 0 K", "program": "dft", "known_error": "In our tests of r²SCAN on nine mostly stiff crystals without moments, the gap's dE/d ln V was on average 1.0 eV from the measured one and its dE/dP 7 meV per GPa, though a soft crystal's error per GPa can be many times that."}, "notes": ["The slopes leave out spin–orbit coupling, which can change them.", "The remaining notes are on the crystal's structure and ground state.", "The gap in r²SCAN is typically 20 to 30% too narrow, by our tests."], "caution": "The crystal's structure or ground state is in some doubt; see the notes after the results.", "structure": {"cell": {"a": 5.497, "b": 7.847, "c": 5.662, "beta": 89.98}, "sites": [["Ca", "2e", 0.0175, 0.25, 0.5605], ["Ca", "2e", 0.4971, 0.25, 0.0439], ["Sc", "2a", 0, 0, 0], ["Sb", "2d", 0.5, 0, 0.5], ["O", "2e", 0.6037, 0.25, 0.4657], ["O", "2e", 0.906, 0.25, 0.9635], ["O", "4f", 0.2123, 0.0514, 0.3081], ["O", "4f", 0.3113, 0.0507, 0.7865]], "relaxed_in": "r²SCAN", "starting_structure": "a calculated one from the Open Quantum Materials Database"}, "values": {"gap_slope_with_pressure_meV_per_GPa": 35.5, "gap_slope_with_log_volume_eV": -5.64, "least_direct_gap_slope_with_log_volume_eV": -5.81, "hydrostatic_bulk_modulus_GPa": 159}, "ground_state": {"method": "r²SCAN", "program": "dft", "energy_above_hull_meV_per_atom": 31, "band_gap_eV": 3.65, "band_gap_with_spin_orbit_eV": 3.66, "magnetic_order": "none"}, "notes_on_the_results": {"notes": ["With 2% less and more volume (steps of 0.02 in ln V), and the shape and atoms relaxed, the pressure changes by +3.32 and −3.04 GPa, which is a bulk modulus of 159 GPa. Each 1% of volume changes a by 0.35%, b by 0.34% and c by 0.31%, and the angles too.", "The r²SCAN gap changes by +115 meV when squeezed and by −111 meV when stretched, so dE/d ln V is −5.64 eV and dE/dP is 35.5 meV per GPa.", "The least direct gap changes by +118 meV when squeezed and by −114 meV when stretched, so its dE/d ln V is −5.81 eV and its dE/dP is 36.6 meV per GPa.", "The remaining notes are on the crystal's structure and ground state.", "The crystal lies 31 meV per atom above another structure of this formula, one from the Materials Project in space group P2_1/c."]}, "run_times": {"this_property": ["r²SCAN relaxation in a fixed cell, 7 runs (20 atoms, 150 k-points): from 14 s to 45 s (both of those: 4 steps) on 16 vCPUs, summing to 3.1 min.", "r²SCAN single point with band energies, 3 runs (20 atoms, 36 k-points): from 6 s (bands at 60 k-points) to 12 s (bands at 51 k-points) on 16 vCPUs, summing to 24 s.", "Together these used 56 vCPU-minutes."]}}